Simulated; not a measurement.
{"material": "amorphous CaO on monolayer MoTe₂", "family": "amorphous insulators on monolayer channels", "design": {"channel": "MoTe2", "host": "Ca", "guest": null, "share": 0.2, "nitrogen": 0}, "what": "band alignment of amorphous CaO and monolayer MoTe₂, as the mean of 7 stacks", "method": "A stack is periodic, with one perfect trigonal prismatic sheet of 12 formula units between the two faces of a film of the insulator. The film was melted and quenched alone by the learned potential PET-MAD, with every mass set to 25 u, and four hydrogens on each face, which extra anions balance (two H₂O in an oxide). Restraints kept it within 21 Å, the anions apart, and each hydrogen on an anion near its face. That potential, with D3's dispersion, laid the sheet on the film and set the stack's height. Then r²SCAN+rVV10 relaxed its atoms for up to about eight steps at Γ, and r²SCAN at one other k-point lined up the sheet and the film's middle by the potentials at their atoms. The insulator's edges are medians over 4 cells of the glass alone, which PET-MAD quenched and r²SCAN relaxed. They are from PBE0 with 1/ε∞ of exact exchange, in one snapshot of PET-MAD's zero-point and 300 K vibrations. The sheet is cut from the 2H crystal, as r²SCAN+rVV10 relaxes that. Its edges are the free sheet's in HSE06, each moved as spin–orbit coupling moves r²SCAN's. The code is our DFT code, but for the crystal, the spin–orbit shifts and the glass's ε∞, which are VASP's. VASP is version 6.6.1, in our patched build r9 for the channel, and our patched build r10 for the permittivity. Stacks and cells of the glass are tested by their structures, with limits of our own, and those that fail are left out of the means. A stack fails if its film flew apart in the melt, if its film is polarised, if it holds a molecule of N₂, or if it partly crystallised. A cell of the glass fails for either of the last two reasons, and also counts as partly crystallised if neighbouring cations' bond-order vectors q₆ overlap by over 0.5 on average. One with a bond between two anions is also run in r²SCAN on 2×2×2 k-points, and fails unless it has a gap of at least 0.5 eV there. Any that fail several tests are counted under only one. The method's own check against measurements was made without these tests. A film counts as polarised if its ions' formal charges, such as −2 for O, add up to a dipole of over 15 e Å, or if its potential varies by over 1 eV with depth. That potential is r²SCAN's at the atoms, less the bulk glass's, averaged over each of six layers 3 Å deep, and without the part that the two surfaces share in the median of this design's films. PET-MAD gives forces in two ways, as the gradient of its energy and by a quicker direct prediction, which needn't agree with it. The glass alone was quenched with the gradient. The stacks, and the glasses in the method's own check against measurements, were quenched with the direct forces. The optical permittivity is from r²SCAN in VASP.", "check_against_measurements": {"summary": "This method failed its check, against 20 barriers for holes by photoemission on MoS₂ and WS₂ of one or more layers. A change of insulator was 1.31 eV off (root mean square), where 0.5 was allowed and predicting no change gives 1.28. The values were 1.0 eV off, and the worst, one each of TiO₂ and ZnO, 2.5 eV. Three changes of channel on silica were 0.95 eV off, against 0.57. Six conduction edges by internal photoemission were from 0.4 eV too low to 1.4 eV too high. These figures are from before hydrogen was tethered to the anions in the melt. The channel's gap, which the barrier for electrons subtracts, is unchecked, as are the density, the permittivity and the bonds.", "properties": {}}, "caveats": ["A stack has a gap if r²SCAN gives it over 0.3 eV at its one k-point. The others are averaged in, and the mean is unsound if they are the majority.", "By our own rule, a cell is partly crystallised if its cations' strongest Bragg peak is over half a perfect crystal's. Glassy ones have 0.15 to 0.4 of it, and some lie between.", "The hybrid's gaps of these glasses can miss those of real films by about 2 eV either way. Silica's is 9.9 eV against a measured 8.9 (Afanas'ev and Stesmans, 2000).", "The quick quench leaves defects in some films, such as molecules of water, or silicon with under four anions."], "caution": "Some of these results are doubtful; see the notes after them.", "percent_of_stacks_with_a_gap": null, "channel_gap_ev": 1.373, "values": {"electron_barrier_ev": null, "hole_barrier_ev": null, "insulator_gap_ev": 4.99, "density_g_cm3": 2.974, "optical_permittivity": 3.377}, "standard_errors_of_sampling": {"electron_barrier_ev": null, "hole_barrier_ev": null, "insulator_gap_ev": 0.072, "density_g_cm3": 0.023, "optical_permittivity": 0.011}, "standard_deviation_between_stacks_ev": null, "with_the_glass_edges_from": {"r2scan": {"electron_barrier_ev": null, "hole_barrier_ev": null}, "hse06": {"electron_barrier_ev": null, "hole_barrier_ev": null}, "dielectric_dependent_pbe0_at_rest": {"electron_barrier_ev": null, "hole_barrier_ev": null}}, "tests_of_the_structures": {"stacks": {"calculated": 16, "passed": 7, "partly_crystallised": 5, "polarised": 4}, "cells_of_the_glass": {"calculated": 6, "passed": 4, "partly_crystallised": 2}}, "estimate_for_four_sheets": {"how": "No such stack was calculated. Four free sheets' edges are placed by the potentials at their outermost sheet's atoms, in the monolayer's line-up. They are from a 6×6 k-mesh, which can widen the gap by about 0.1 eV.", "electron_barrier_ev": null, "hole_barrier_ev": null, "channel_gap_ev": 1.36}, "definitions": "The barrier for holes is the channel's valence edge less the insulator's, and that for electrons is the insulator's conduction edge less the channel's. By our own rule, the glass's valence edge passes over one filled level for every 20 anions, which in oxides usually puts it 0.2 to 0.7 eV under the highest, and with nitrogen can put it further. Its conduction edge passes over up to as many empty levels that are spread over fewer than ten atoms.", "notes_on_the_results": {"caveats": ["The barriers rest on the dipoles of the film's faces, which the potential and the assumed amount of hydrogen set, and the standard errors leave that out. The potential feels no long-range field, and nothing keeps a film unpolarised. So a stack's barriers are for the film's middle, between faces whose own can differ by up to 1 eV in the stacks that count. An insulator that is grown on a sheet may meet it quite differently, and its screening of the sheet's gap isn't included."], "why_null": "Most of this design's stacks have no gap, so charge can cross their interfaces and pin the line-up. The mean barriers are left null, as are those of each stack with no gap. Values of percent_of_stacks_with_a_gap, electron_barrier_ev, hole_barrier_ev and standard_deviation_between_stacks_ev that aren't known to be sound are left out."}, "run_times": ["r²SCAN and HSE06 on the channel in our DFT code, 2 runs (3 to 12 atoms): 17 to 235 s each on 16 vCPUs (AMD EPYC, Intel Xeon).", "melt and quench of the film with PET-MAD, 16 runs (164 atoms): 1,211 to 2,635 s each on 4 vCPUs (AMD EPYC, Intel Xeon).", "relaxation of the sheet on the film with PET-MAD and D3, 16 runs (200 atoms): 550 to 900 s each on 4 vCPUs (AMD EPYC).", "r²SCAN+rVV10 relaxation of the stack in our DFT code, 16 runs (200 atoms): 113 to 357 s each on 16 vCPUs (AMD EPYC, Intel Xeon).", "melt, quench and vibrations of the glass with PET-MAD, on its energy's gradient, 6 runs (112 atoms): 2,857 to 2,943 s each on 4 vCPUs (AMD EPYC).", "r²SCAN relaxation of the glass in our DFT code, 6 runs (112 atoms): 102 to 581 s each on 16 vCPUs (AMD EPYC, Intel Xeon).", "levels of the glass in our DFT code, once with HSE06 and twice with dielectric-dependent PBE0, 6 runs (112 atoms): 280 to 497 s each on 16 vCPUs (AMD EPYC)."]}